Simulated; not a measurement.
{"material": "amorphous As₂₄Se₇₆", "nominal_atomic_percent": {"As": 24.0, "Se": 76.0}, "how_its_cells_were_made": "A learned potential (a NEP) cooled 6 melts of about 100 atoms (starting temperature 1200 K) at 0.7 K/ps, under 0.3 GPa, and another, PET-MAD, annealed them. VASP, in r²SCAN+rVV10 without spin, then relaxed each glass's atoms and volume at 0 K. The melts were cooled under a load, which was chosen to bring six trial glasses near their measured densities. So fast a quench leaves more disorder than a real glass has, and the composition may really crystallise or unmix.", "cell": "Number 2 of 6. One cell's values scatter about the glass's.", "atoms_in_the_cell": {"As": 24, "Se": 76}, "structure": {"method": "A learned potential's quench, last relaxed in r²SCAN+rVV10 by our DFT code.", "cubic_cell_side_angstrom": 14.328, "positions_angstrom": {"As": [[10.61, 0.09, 6.59], [10.01, 12.14, 13.51], [13.04, 3.17, 11.2], [1.69, 9.23, 7.76], [10.4, 1.71, 3.32], [3.84, 7.97, 3.06], [7.39, 0.6, 1.04], [14.18, 6.57, 9.62], [3.98, 10.44, 0.33], [3.39, 4.53, 5.83], [0.77, 0.73, 9.12], [9.57, 4.56, 7.36], [7.18, 6.54, 8.72], [6.28, 13.01, 5.84], [1.79, 8.7, 12.33], [6.21, 9.01, 5.95], [13.1, 11.2, 6.68], [12.0, 13.75, 10.93], [3.71, 11.15, 10.19], [12.73, 6.92, 4.18], [7.88, 6.96, 12.7], [7.68, 1.54, 7.85], [9.5, 5.08, 0.54], [0.15, 8.02, 1.22]], "Se": [[11.38, 11.92, 9.47], [4.96, 6.65, 11.34], [1.12, 14.27, 1.52], [13.2, 2.16, 8.97], [12.18, 12.12, 4.65], [5.97, 10.1, 13.33], [14.19, 13.11, 10.19], [2.64, 4.47, 0.34], [7.14, 6.02, 3.65], [12.16, 7.73, 1.98], [4.2, 1.69, 0.95], [13.96, 9.94, 14.19], [7.47, 13.4, 7.93], [8.56, 2.54, 1.95], [2.67, 13.66, 5.48], [11.51, 9.37, 6.67], [4.17, 7.8, 5.42], [11.83, 6.89, 9.26], [7.08, 2.43, 10.04], [6.5, 12.4, 13.33], [0.05, 1.64, 12.49], [8.81, 11.15, 4.78], [10.11, 7.05, 13.61], [0.69, 6.03, 3.77], [2.17, 1.41, 4.43], [1.43, 12.11, 2.47], [3.23, 8.18, 14.24], [4.48, 14.31, 6.81], [13.72, 11.14, 1.91], [0.55, 3.74, 3.38], [0.61, 3.28, 1.05], [6.4, 13.02, 11.08], [5.01, 11.05, 6.44], [9.43, 10.42, 6.92], [4.4, 4.36, 11.56], [9.62, 10.26, 12.07], [11.36, 5.0, 3.97], [6.1, 8.66, 8.32], [8.44, 9.7, 1.45], [12.5, 1.39, 5.68], [0.03, 9.01, 9.56], [8.89, 0.88, 5.1], [10.63, 13.9, 2.11], [8.93, 6.85, 7.05], [0.6, 6.13, 7.37], [10.63, 10.45, 0.8], [9.16, 11.47, 10.12], [13.84, 6.29, 14.0], [2.13, 11.53, 8.37], [2.83, 5.49, 7.97], [8.44, 13.17, 2.29], [8.83, 9.03, 3.6], [11.58, 3.71, 13.96], [9.98, 1.49, 8.57], [0.48, 9.78, 5.74], [1.82, 1.88, 11.0], [4.86, 3.24, 9.55], [12.34, 2.23, 1.21], [10.89, 4.73, 9.43], [12.35, 12.68, 13.09], [2.83, 0.1, 14.25], [11.69, 4.49, 6.25], [5.67, 4.11, 6.55], [10.88, 2.4, 12.09], [2.21, 11.06, 12.08], [5.5, 0.47, 2.49], [6.64, 3.85, 4.41], [2.02, 2.67, 6.44], [8.68, 7.3, 10.47], [4.13, 13.49, 10.64], [13.67, 13.92, 4.53], [3.12, 7.79, 10.43], [7.76, 4.55, 13.37], [5.52, 6.46, 2.04], [4.82, 10.11, 2.63], [1.44, 5.53, 12.9]]}}, "density": {"method": "The volume that VASP's r²SCAN+rVV10 gave after the learned potential's quench.", "known_error": "It was about 4% under the measured density in 32 chalcogenide glasses and films.", "g_per_cm3": 4.4}, "thermal_conductivity": {"method": "Calculated by the harmonic theory of Allen and Feldman, in r²SCAN+rVV10 without spin, by our plane-wave PAW DFT code. That relaxed the cell's atoms again at its volume, to 0.003 eV/Å, and found its force constants by perturbation theory, at 300 eV and Γ. They were interpolated to 4×4×4 wavevectors, with the long-ranged forces of the Born charges. A mode's diffusivity sums its couplings to the others by the heat flux, and we gave that sum's delta function a Gaussian's standard deviation of 0.36 meV, which is four spacings of the lower half of the modes. The modes have Bose–Einstein statistics, and the structure is frozen at every temperature. Anharmonicity, the long free paths of sound waves, any electrons' heat and a film's interfaces are left out.", "known_error": "It usually reads low, and it failed its check on changes. For about 35 chalcogenide glasses and films at room temperature, it gave a median of about 0.75 of the measured value, and 0.6 to 1.15 for eight in ten. Most bulk selenides read about 0.7, as did Ge₂Sb₂Te₅, the best-measured film, while one laboratory's films and two Te-rich glasses mostly read high. It followed the changes among bulk Ge–Ga–Se glasses, but among like tellurides it did worse than assuming none. Other temperatures are unchecked, and many such glasses soften or crystallise below 600 K.", "at_300_k_w_per_m_k": 0.159, "along_x_y_and_z_at_300_k_w_per_m_k": [0.16, 0.156, 0.161], "by_temperature_w_per_m_k": {"100 K": 0.144, "150 K": 0.152, "200 K": 0.156, "250 K": 0.158, "300 K": 0.159, "400 K": 0.16, "500 K": 0.161, "600 K": 0.161}}, "dielectric_response": {"method": "Perturbation theory in r²SCAN+rVV10 by our DFT code, on one shifted k-point, with the ions' part from the harmonic modes at Γ. One soft mode can dominate that part in a cell.", "known_error": "These weren't checked against measurements, and defect levels in a quenched cell's gap can inflate them. In 99 chalcogenide cells the electronic constant was a median 6% above that of a method in VASP, and the static one 9%.", "electronic_dielectric_constant": 8.16, "static_dielectric_constant": 11.1, "mean_born_charges_e": {"As": 1.8, "Se": -0.57}}, "run_times": ["r²SCAN+rVV10 relaxation, perturbation theory with a field and Allen–Feldman sums in our DFT code (100 atoms): 1,525 s on 16 vCPUs (AMD EPYC)."]}